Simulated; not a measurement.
{"formula": "MnNi12Zn3", "space_group": "P4/mmm", "property": "electric field gradients and quadrupole couplings", "method": {"name": "r²SCAN", "program": "our DFT code", "known_error": "In our tests on 74 crystals, none a known magnet or with a U, 83 quadrupole couplings lay typically 10% from the measured ones, but small ones can be far off, and in four salts with nearly degenerate d orbitals Fe's Mössbauer splittings were mostly 1.6 to 3 times too large."}, "notes": ["The gradients are for atoms at rest. Vzz is the tensor's principal value of largest size. A coupling is the size of eQVzz/h, for the isotope's tabulated quadrupole moment Q (Stone, IAEA, INDC(NDS)-0833, 2021). A site's number counts its element's sites in the structure's order.", "The gradients are those of the magnetic state, whose order, uneven filling of the orbitals or slight distortion can give a site a gradient or an asymmetry that the structure's symmetry forbids. Where it makes a site's atoms differ, the largest is given. An NQR line leaves out the hyperfine field of that order, which would split it.", "The remaining notes are on the crystal's structure and ground state.", "r²SCAN can give a metal moments that are too large, or that the real one lacks, and can choose the wrong order."], "caution": "Some of these results are doubtful; see the notes after them.", "structure": {"cell": {"a": 3.542, "c": 14.077}, "sites": [["Mn", "1a", 0, 0, 0], ["Ni", "1c", 0.5, 0.5, 0], ["Ni", "1d", 0.5, 0.5, 0.5], ["Ni", "2h", 0.5, 0.5, 0.25], ["Ni", "4i", 0, 0.5, 0.1256], ["Ni", "4i", 0, 0.5, 0.3753], ["Zn", "1b", 0, 0, 0.5], ["Zn", "2g", 0, 0, 0.2511]], "relaxed_in": "r²SCAN", "starting_structure": "a calculated one from the Alexandria database"}, "values": {"sites": {"Mn": {"Vzz_1e21_V_per_m2": -0.3, "asymmetry": 0.0, "Vzz_axis": "along c", "isotope": "55Mn", "quadrupole_coupling_size_MHz": 2.41, "highest_NQR_line_MHz": 0.724}, "Ni1": {"Vzz_1e21_V_per_m2": 0.38, "asymmetry": 0.0, "isotope": "61Ni", "quadrupole_coupling_size_MHz": 1.48, "highest_NQR_line_MHz": 0.74}, "Ni2": {"Vzz_1e21_V_per_m2": -0.41, "asymmetry": 0.0, "isotope": "61Ni", "quadrupole_coupling_size_MHz": 1.61, "highest_NQR_line_MHz": 0.804}, "Ni3": {"Vzz_1e21_V_per_m2": 0.07, "asymmetry": 0.0, "isotope": "61Ni", "quadrupole_coupling_size_MHz": 0.267, "highest_NQR_line_MHz": 0.133}, "Ni4": {"Vzz_1e21_V_per_m2": 0.36, "asymmetry": 0.07, "isotope": "61Ni", "quadrupole_coupling_size_MHz": 1.4, "highest_NQR_line_MHz": 0.703}, "Ni5": {"Vzz_1e21_V_per_m2": 0.27, "asymmetry": 0.4, "isotope": "61Ni", "quadrupole_coupling_size_MHz": 1.07, "highest_NQR_line_MHz": 0.548}, "Zn1": {"Vzz_1e21_V_per_m2": 0.09, "asymmetry": 0.0, "isotope": "67Zn", "quadrupole_coupling_size_MHz": 0.278, "highest_NQR_line_MHz": 0.083}, "Zn2": {"Vzz_1e21_V_per_m2": 0.13, "asymmetry": 0.0, "isotope": "67Zn", "quadrupole_coupling_size_MHz": 0.37, "highest_NQR_line_MHz": 0.111}}}, "ground_state": {"method": "r²SCAN", "program": "our DFT code", "energy_above_hull_meV_per_atom": 19, "magnetic_order": "ferromagnetic"}, "notes_on_the_results": {"notes": ["At Mn, a coarser mesh of k-points changes the gradient by 19%.", "By Löwdin's projections, Mn's d orbitals hold 5.72 electrons, and dxy + dx²−y² − (dxz + dyz)/2 − dz² is −0.02, with z along the axis of Vzz. These counts move charge from anions to cations, so they compare only between sites with like neighbours, and to about 0.03 electron. A positive imbalance makes Vzz more positive, but uneven p orbitals, which aren't counted, often outweigh it.", "The gradient at Ni1, Ni2, Ni3, Ni4 and Ni5 is less sure than the known error says. In our repeats of gradients over 0.3 × 10²¹ V/m² that passed our other checks, our DFT code's and VASP's sizes differed by over a quarter at 17 of 48 sites of Ni and 12 of 44 of Ir, against 4% of all others.", "At Ni1, Ni2, Ni3, Ni4, Ni5, Zn1 and Zn2, a coarser mesh of k-points may change the gradient by up to a quarter, or by 0.04 × 10²¹ V/m² where it is small."]}, "run_times": {"this_property": ["Our DFT code, r²SCAN single point with electric field gradients, 2 runs (16 atoms, spin-polarised): 24 s (484 k-points) and 2.1 min (1,014 k-points) on 16 vCPUs.", "Our DFT code, r²SCAN single point (16 atoms, 1,176 k-points, spin-polarised): 51 s on 16 vCPUs (AMD EPYC).", "Together these used 53 vCPU-minutes."]}}